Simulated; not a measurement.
{"formula": "RbAgAu2S2", "space_group": "C2/m", "property": "band gap under pressure", "method": {"name": "r²SCAN+rVV10, from cells of slightly less and more volume with the shape and atoms relaxed, at 0 K", "program": "dft", "known_error": "In our tests of r²SCAN on nine mostly stiff crystals without moments, the gap's dE/d ln V was on average 1.0 eV from the measured one and its dE/dP 7 meV per GPa, though a soft crystal's error per GPa can be many times that."}, "notes": ["The slopes leave out spin–orbit coupling, which can change them.", "The remaining notes are on the crystal's structure and ground state.", "r²SCAN+rVV10 puts Cu's and Ag's filled d levels too high, so such a compound's gap is typically 0.6 to 1.1 eV too narrow, and can close.", "With spin–orbit coupling a gap in r²SCAN+rVV10 is usually too narrow, so it needn't be nearer the real one than the gap without."], "structure": {"cell": {"a": 9.888, "b": 6.291, "c": 5.092, "beta": 93.63}, "sites": [["Rb", "2a", 0, 0, 0], ["Ag", "2d", 0, 0.5, 0.5], ["Au", "4f", 0.25, 0.25, 0.5], ["S", "4i", 0.3256, 0, 0.8134]], "relaxed_in": "r²SCAN+rVV10", "starting_structure": "a guess, made by putting other elements into another crystal's structure, and relaxing or resizing it with learned potentials"}, "values": {"gap_slope_with_pressure_meV_per_GPa": -98.7, "gap_slope_with_log_volume_eV": 1.8, "least_direct_gap_slope_with_log_volume_eV": 2.86, "hydrostatic_bulk_modulus_GPa": 18.2}, "ground_state": {"method": "r²SCAN+rVV10", "program": "dft", "energy_above_hull_meV_per_atom": 5, "band_gap_eV": 1.66, "band_gap_with_spin_orbit_eV": 1.55, "magnetic_order": "none"}, "notes_on_the_results": {"notes": ["With 2% less and more volume (steps of 0.02 in ln V), and the shape and atoms relaxed, the pressure changes by +0.39 and −0.34 GPa, which is a bulk modulus of 18.2 GPa. Each 1% of volume changes a by 0.05%, b by 0.22% and c by 0.73%, and the angles too.", "The r²SCAN+rVV10 gap changes by −36 meV when squeezed and by +36 meV when stretched, so dE/d ln V is 1.80 eV and dE/dP is −98.7 meV per GPa.", "The least direct gap changes by −58 meV when squeezed and by +56 meV when stretched, so its dE/d ln V is 2.86 eV and its dE/dP is −157.0 meV per GPa."]}, "run_times": {"this_property": ["r²SCAN+rVV10 relaxation in a fixed cell, 7 runs (6 atoms, 240 k-points): from 9 s to 23 s (both of those: 3 steps) on 16 vCPUs, summing to 1.8 min.", "r²SCAN+rVV10 single point with band energies, 3 runs (6 atoms): from 35 s (72 k-points, bands at 66 k-points) to 36 s (50 k-points, bands at 76 k-points) on 4 vCPUs (Intel Xeon), summing to 1.8 min.", "Together these used 36 vCPU-minutes."]}}